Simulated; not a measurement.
{"formula": "Cs2RbAg2Br7", "space_group": "I4/mmm", "property": "Bader charges", "method": {"name": "r²SCAN+rVV10, with Bader's analysis of the density", "program": "our DFT code", "known_error": "In our tests on over 100 crystals, our DFT code's and VASP's mean charges of an element differed by 0.01 e in the median, and by about 0.3 e at most, in perchlorates, where our DFT code's match a calculation with all the electrons."}, "notes": ["Sites are numbered by element in the order of the structure's list, and are given only where an element's atoms differ by 0.05 e or more.", "A Bader charge is not an oxidation state: in a salt it's usually smaller, and in an alloy it also counts how the atoms share the space.", "Our own script averages the atoms' charges, and gives any maximum of the density on a bond between two like atoms of a non-metal or metalloid to those atoms.", "Electrons between the atoms, as in an electride, count as an atom's unless the density has a maximum there."], "caution": "The crystal's structure or ground state is in some doubt; see the notes after the results.", "structure": {"cell": {"a": 5.371, "c": 27.826}, "sites": [["Cs", "4e", 0, 0, 0.1794], ["Rb", "2a", 0, 0, 0], ["Ag", "4e", 0, 0, 0.4047], ["Br", "2b", 0, 0, 0.5], ["Br", "4e", 0, 0, 0.3081], ["Br", "8g", 0, 0.5, 0.0892]], "relaxed_in": "r²SCAN+rVV10", "starting_structure": "a calculated one from the Alexandria database"}, "values": {"mean_charges_e": {"Cs": 0.85, "Rb": 0.87, "Ag": 0.65, "Br": -0.55}, "charges_of_unlike_sites_e": {"Br1": -0.43, "Br2": -0.66, "Br3": -0.52}, "mean_basin_volumes_Å3": {"Cs": 38.8, "Rb": 28.3, "Ag": 16.9, "Br": 36.2}}, "ground_state": {"method": "r²SCAN+rVV10", "program": "our DFT code", "energy_above_hull_meV_per_atom": 13, "magnetic_order": "none"}, "notes_on_the_results": {"notes": ["The basins leave out 2% of the cell, where the density is under 0.001 electrons per bohr³.", "The remaining notes are on the crystal's structure and ground state.", "By the formula's charges, there are holes on its Ag or its anions, which r²SCAN+rVV10 may spread too far. So the real crystal may have moments or a gap, as most other salts with such holes do in our calculations."]}, "run_times": {"this_property": ["Our DFT code, r²SCAN+rVV10 single point with Bader charges (12 atoms, 243 k-points): 12 s on 16 vCPUs (Intel Xeon)."]}}